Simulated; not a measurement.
{"formula": "Li2Si2O5", "space_group": "Ccc2", "property": "phonon spectrum", "method": {"name": "harmonic phonons by finite displacements in r²SCAN", "program": "The DFT code for the forces and phonopy 4.13 for the interpolation, with our own scripts for the force constants and sums", "known_error": "In our tests of r²SCAN on insulators without moments, the highest optical frequency at Γ, without any longitudinal shift, was typically 1.3% from the measured one (91 crystals) and the entropy at 298 K 1.2% (62), with nine in ten within about 6 and 4%, but one soft polar mode was 30% too low."}, "notes": ["The force constants are from frozen waves at 6 distinct wavevectors, on a superlattice that is at least 9 Å across.", "The LO–TO splitting is from Born charges and ε∞ found by perturbation theory with r²SCAN.", "The optical frequencies at Γ are without the shift of the longitudinal modes.", "On a superlattice under 10 Å across the displacements may be off by 5% or more, since it has few of the long waves on which they rest.", "The sums over the modes are given whether or not the crystal survives to each temperature, and leave out anharmonicity and thermal expansion.", "An instability between the calculated wavevectors could be missed, as could a weak one to a uniform strain.", "The Debye temperature is that of a Debye spectrum with the same mean frequency, and can lie far from the usual one, which rests on the sound waves.", "The dispersion's lines are in the reciprocal axes of the conventional cell, and run from Γ up to the wave that doubles the primitive cell. A point with * is interpolated, which is least sure for the lowest branches, and can make a real mode imaginary. At ζ = 0 the longitudinal modes have their shift for that direction. On a superlattice under 10 Å across, a low mode with * can be off by half or more, as one was in our test of HfVGe.", "Wavevectors q are in the reciprocal axes of the conventional cell. After ≡ comes the shortest equivalent one.", "The remaining notes are on the crystal's structure and ground state.", "The gap in r²SCAN is typically 20 to 30% too narrow, by our tests."], "structure": {"cell": {"a": 5.805, "b": 14.633, "c": 4.779}, "sites": [["Li", "8d", 0.1518, 0.0572, 0], ["Si", "8d", 0.1557, 0.3521, 0.5021], ["O", "4c", 0.25, 0.25, 0.5604], ["O", "8d", 0.0942, 0.3626, 0.1664], ["O", "8d", 0.169, 0.0713, 0.5972]], "relaxed_in": "r²SCAN", "starting_structure": "a measured one from the Crystallography Open Database"}, "values": {"has_imaginary_modes": false, "highest_frequency_cm-1": 1265, "optical_frequencies_at_gamma_cm-1": [131, 137, 142, 156, 194, 230, 237, 248, 265, 287, 321, 328, 346, 358, 360, 383, 392, 394, 400, 402, 404, 416, 417, 424, 439, 452, 457, 470, 473, 476, 496, 539, 548, 548, 558, 570, 621, 662, 759, 769, 783, 932, 934, 959, 1013, 1016, 1037, 1042, 1108, 1130, 1176], "highest_longitudinal_frequency_at_gamma_cm-1": 1265, "frequencies_at_zone_boundary_cm-1": {"q = (1, 0, 0) ≡ (0, 1, 0)": [70, 84, 91, 101, 111, 124, 176, 187, 205, 246, 267, 284, 289, 296, 322, 353, 357, 360, 372, 374, 396, 397, 404, 409, 414, 422, 435, 438, 449, 453, 486, 494, 505, 512, 531, 555, 559, 570, 576, 637, 658, 759, 770, 779, 932, 934, 962, 1013, 1020, 1034, 1085, 1105, 1128, 1264], "q = (1/2, 1/2, 0)": [77, 111, 111, 120, 136, 149, 167, 190, 218, 239, 262, 270, 293, 297, 304, 338, 353, 358, 360, 374, 388, 394, 404, 409, 418, 428, 434, 443, 445, 477, 478, 489, 498, 501, 521, 536, 568, 581, 591, 596, 725, 742, 775, 777, 934, 934, 990, 991, 1033, 1070, 1072, 1112, 1168, 1176], "q = (0, 0, 1/2)": [96, 96, 135, 135, 139, 139, 190, 190, 216, 216, 257, 257, 279, 279, 320, 320, 357, 357, 361, 361, 398, 398, 404, 404, 418, 418, 433, 433, 458, 458, 470, 470, 506, 506, 537, 537, 575, 575, 631, 631, 723, 723, 802, 802, 965, 965, 1028, 1028, 1032, 1032, 1077, 1077, 1147, 1147], "q = (1/2, 1/2, 1/2)": [104, 113, 126, 132, 142, 160, 172, 202, 234, 253, 264, 278, 281, 292, 306, 322, 323, 345, 360, 362, 373, 382, 392, 405, 418, 422, 438, 447, 453, 463, 481, 492, 493, 500, 508, 552, 554, 570, 622, 626, 733, 739, 800, 808, 967, 968, 1008, 1014, 1036, 1054, 1066, 1078, 1151, 1152], "q = (1, 0, 1/2) ≡ (0, 1, 1/2)": [118, 118, 121, 121, 159, 159, 192, 192, 226, 226, 254, 254, 271, 271, 298, 298, 345, 345, 364, 364, 394, 394, 420, 420, 433, 433, 445, 445, 449, 449, 472, 472, 497, 497, 533, 533, 584, 584, 622, 622, 732, 732, 791, 791, 967, 967, 1008, 1008, 1052, 1052, 1061, 1061, 1165, 1165]}, "dispersion_cm-1": {"(ζ, 0, 0)": {"ζ = 0": [0, 0, 0, 131, 137, 143, 156, 194, 230, 237, 248, 265, 287, 322, 330, 346, 358, 360, 383, 393, 394, 402, 404, 406, 416, 417, 424, 439, 452, 457, 470, 473, 496, 539, 547, 548, 558, 564, 570, 621, 662, 769, 778, 783, 932, 934, 965, 1013, 1037, 1042, 1108, 1130, 1134, 1176], "ζ = 1/2*": [80, 92, 113, 123, 140, 157, 176, 181, 212, 241, 254, 270, 294, 301, 316, 335, 346, 350, 371, 374, 389, 392, 405, 409, 416, 428, 430, 437, 458, 474, 480, 490, 498, 499, 512, 546, 572, 573, 591, 595, 725, 742, 775, 776, 933, 933, 988, 992, 1031, 1063, 1082, 1116, 1155, 1183], "ζ = 1": [70, 84, 91, 101, 111, 124, 176, 187, 205, 246, 267, 284, 289, 296, 322, 353, 357, 360, 372, 374, 396, 397, 404, 409, 414, 422, 435, 438, 449, 453, 486, 494, 505, 512, 531, 555, 559, 570, 576, 637, 658, 759, 770, 779, 932, 934, 962, 1013, 1020, 1034, 1085, 1105, 1128, 1264]}, "(0, ζ, 0)": {"ζ = 0": [0, 0, 0, 131, 137, 142, 156, 194, 230, 237, 248, 265, 287, 321, 328, 346, 358, 364, 384, 392, 394, 400, 402, 404, 416, 417, 439, 439, 452, 464, 470, 476, 496, 523, 539, 548, 549, 558, 570, 660, 662, 759, 769, 783, 932, 934, 959, 1013, 1016, 1037, 1079, 1108, 1130, 1265], "ζ = 1/2*": [46, 54, 90, 98, 125, 141, 152, 193, 217, 241, 261, 274, 302, 313, 315, 341, 354, 365, 377, 381, 398, 402, 405, 405, 415, 418, 437, 439, 451, 462, 475, 485, 502, 519, 533, 552, 557, 563, 570, 650, 660, 759, 769, 781, 932, 934, 960, 1012, 1019, 1036, 1082, 1107, 1129, 1265], "ζ = 1": [70, 84, 91, 101, 111, 124, 176, 187, 205, 246, 267, 284, 289, 296, 322, 353, 357, 360, 372, 374, 396, 397, 404, 409, 414, 422, 435, 438, 449, 453, 486, 494, 505, 512, 531, 555, 559, 570, 576, 637, 658, 759, 770, 779, 932, 934, 962, 1013, 1020, 1034, 1085, 1105, 1128, 1264]}, "(0, 0, ζ)": {"ζ = 0": [0, 0, 0, 131, 137, 142, 156, 194, 230, 237, 248, 266, 287, 321, 328, 346, 358, 360, 383, 392, 400, 402, 404, 414, 417, 419, 424, 439, 452, 457, 473, 476, 496, 510, 548, 548, 554, 570, 606, 621, 662, 759, 769, 791, 932, 959, 1013, 1016, 1037, 1042, 1050, 1127, 1130, 1176], "ζ = 1/4*": [67, 84, 122, 126, 127, 135, 180, 209, 209, 231, 243, 269, 283, 290, 320, 324, 343, 346, 378, 392, 395, 397, 405, 407, 421, 423, 427, 451, 451, 456, 475, 481, 501, 512, 526, 549, 565, 579, 610, 642, 659, 756, 793, 793, 946, 966, 1017, 1019, 1040, 1043, 1047, 1112, 1134, 1166], "ζ = 1/2": [96, 96, 135, 135, 139, 139, 190, 190, 216, 216, 257, 257, 279, 279, 320, 320, 357, 357, 361, 361, 398, 398, 404, 404, 418, 418, 433, 433, 458, 458, 470, 470, 506, 506, 537, 537, 575, 575, 631, 631, 723, 723, 802, 802, 965, 965, 1028, 1028, 1032, 1032, 1077, 1077, 1147, 1147]}}, "density_of_states": {"bin_width_cm-1": 100, "percent_of_modes": [3, 11, 11, 15, 21, 10, 4, 6, 1, 5, 9, 4, 0]}, "mean_frequency_cm-1": 516, "mean_frequency_by_element_cm-1": {"Li": 426, "Si": 599, "O": 519}, "debye_temperature_of_the_mean_frequency_K": 990, "widest_gap_cm-1": 124, "branch_groups": [{"branches": 44, "range_cm-1": [0, 808], "kinetic_energy_percent": {"O": 52, "Li": 27, "Si": 21}}, {"branches": 10, "range_cm-1": [932, 1265], "kinetic_energy_percent": {"O": 72, "Si": 28}}], "zero_point_energy_meV_per_atom": 95.9, "vibrational_free_energy_meV_per_atom": {"50 K": 96, "100 K": 95, "200 K": 90, "298 K": 79, "600 K": 15, "1000 K": -120}, "vibrational_entropy_J_per_K_mol_atoms": {"50 K": 0.6, "100 K": 2.5, "200 K": 7.9, "298 K": 13.3, "600 K": 26.5, "1000 K": 38.0}, "isochoric_heat_capacity_J_per_K_mol_atoms": {"50 K": 1.4, "100 K": 4.7, "200 K": 11.3, "298 K": 15.7, "600 K": 21.4, "1000 K": 23.5}, "isochoric_specific_heat_at_298_K_J_per_g_K": 0.939, "mean_on_site_force_constant_N_per_m": {"Li": 80, "Si": 771, "O": 360}, "rms_displacement_along_one_axis_at_298_K_Å": {"Li": 0.106, "Si": 0.069, "O": 0.094}, "rms_displacement_along_one_axis_at_0_K_Å": {"Li": 0.08, "Si": 0.041, "O": 0.058}, "rms_displacement_by_axis_at_298_K_Å": {"Li": {"a": 0.103, "b": 0.106, "c": 0.109}, "Si": {"a": 0.07, "b": 0.07, "c": 0.066}, "O": {"a": 0.096, "b": 0.098, "c": 0.089}}}, "measured": ["The measured heat capacity is 16.08 J/(K·mol of atoms), at 298 K, by adiabatic calorimetry (Bennington et al., Bureau of Mines Report of Investigations 8187, 1976).", "The measured standard entropy is 13.57 J/(K·mol of atoms), at 298 K, by adiabatic calorimetry (Bennington et al., Bureau of Mines Report of Investigations 8187, 1976).", "A measured heat capacity is at constant pressure, and so tends to lie above one at constant volume. It also includes any share of the spins and of the conduction electrons.", "A measured entropy includes any share of the spins and of the conduction electrons, and what expansion adds, which a value at a fixed volume leaves out.", "Measured: heat capacity 144.7 J/(mol K) (powder, 298.15 K, adiabatic calorimetry).", "Measured: standard entropy 126 J/(mol K), or 14 J/(K·mol of atoms) (orthorhombic, 298 K).", "Measured: standard entropy 126 J/(mol K) (orthorhombic, 298 K)."], "ground_state": {"method": "r²SCAN", "program": "dft", "energy_above_hull_meV_per_atom": 0, "magnetic_order": "none"}, "notes_on_the_results": {"notes": ["The zone's boundary is listed only where a wave doubles the cell. The softest mode there has 69% of its kinetic energy on O and 22% on Si. O moves furthest."]}, "run_times": {"this_property": ["r²SCAN single point, 29 runs (18 atoms, 64 k-points): 14 to 17 s each on 4 vCPUs (AMD EPYC), summing to 7.5 min.", "r²SCAN single point, 96 runs (36 atoms, 32 k-points): 6 to 13 s each on 16 vCPUs, summing to 15 min.", "r²SCAN DFPT permittivity and Born charges with their ground state (18 atoms, 48 k-points, further k-points of its own for the field's response): 14 s on 16 vCPUs (AMD EPYC).", "phonopy, phonon spectrum and thermal properties from given force constants (18 atoms): 5 s on 4 vCPUs (AMD EPYC).", "phonopy, phonon density of states from given force constants (18 atoms): 3 s on 4 vCPUs (AMD EPYC).", "phonopy, phonon dispersion from given force constants (18 atoms): 1 s on 4 vCPUs (AMD EPYC).", "Together these used 4.6 vCPU-hours."]}}